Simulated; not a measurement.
{"formula": "Ti6MnSb2", "space_group": "P-62m", "property": "orbital make-up of the electronic states", "method": {"name": "r²SCAN, with Löwdin's projections of the states", "program": "our DFT code", "known_error": "In our tests on 61 crystals, our DFT code and VASP agreed within 0.05 eV on a centre and 1 point on a share nine times in ten, but another choice of orbitals often changes a share by 10 to 60% of itself, and typically moves a centre by 0.1 eV, or by 0.3 for an early metal's d and 0.7 for a metal's p."}, "notes": ["Our DFT code projects the states on free atoms' orbitals, made orthogonal by Löwdin's method, and our own script averages over energy, so counts and shares are approximate.", "A shell's centre is the mean energy of the middle 80% of its filled states, over all its element's atoms, and its marks are the means around their 10% and 90% points. Its count includes its share of the bonds, so a formally empty shell has one too.", "Energies are from the Fermi level, and states are counted down to −12 eV, or −17 for Ti 3d, Sb 5s and Sb 5p. A shell may have gaps between its marks, so its centre is a mean and needn't be a level. Weight in a distant band can pull a mark far out, and the centre too.", "Densities of states are of both spins, and are converged to about 5%, except beside narrow peaks and in dips. Those at the Fermi level are averaged over about 0.1 eV, so beside a steep edge they take in its tail.", "The rest of the states lies in shells that aren't named, such as most elements' outer s, or in no orbital, as between the atoms. Most metals' empty p shells aren't projected on, so their neighbours' counts and shares take in part of that weight.", "These states are calculated without spin–orbit coupling, which would split Sb 5p.", "The remaining notes are on the crystal's structure and ground state.", "r²SCAN can give a metal moments that are too large, or that the real one lacks, and can choose the wrong order."], "caution": "The crystal's structure or ground state is in some doubt; see the notes after the results.", "values": {"filled_shells": {"Ti 3d": {"electrons_per_atom": 3.0, "centre_eV": -1.5, "lower_mark_eV": -3.8, "upper_mark_eV": -0.3}, "Mn 3d": {"electrons_per_atom": 5.8, "centre_eV": -2.35, "lower_mark_eV": -3.1, "upper_mark_eV": -0.8}, "Sb 5s": {"electrons_per_atom": 1.5, "centre_eV": -10.48, "lower_mark_eV": -11.4, "upper_mark_eV": -7.4}, "Sb 5p": {"electrons_per_atom": 3.8, "centre_eV": -3.86, "lower_mark_eV": -5.5, "upper_mark_eV": -1.7}}, "states_at_the_fermi_level_per_eV_per_atom": 0.7, "mean_states_per_eV_per_atom_in_ranges_from_the_fermi_level": {"−1.5 to 0 eV": 0.99, "−0.3 to 0 eV": 0.8, "0 to 0.3 eV": 0.87, "0 to 1.5 eV": 1.12}, "shares_at_the_fermi_level_percent": {"Ti 3d": 83, "Mn 3d": 9, "Sb 5p": 2, "the rest": 6}, "states_at_the_fermi_level_per_eV_per_atom_of_its_element": {"Ti 3d": 0.87, "Mn 3d": 0.58, "Sb 5s": 0.003, "Sb 5p": 0.05}}, "structure": {"cell": {"a": 7.27, "c": 3.48}, "sites": [["Ti", "3f", 0.3899, 0, 0], ["Ti", "3g", 0.7606, 0, 0.5], ["Mn", "1a", 0, 0, 0], ["Sb", "2d", "1/3", "2/3", 0.5]], "relaxed_in": "r²SCAN", "starting_structure": "a calculated one from the Open Quantum Materials Database"}, "ground_state": {"method": "r²SCAN", "program": "our DFT code", "energy_above_hull_meV_per_atom": 34, "magnetic_order": "antiferromagnetic"}, "notes_on_the_results": {"notes": ["Within 1.5 eV of the Fermi level the density of states, per eV and atom and averaged over about 0.1 eV, is highest (1.65) at +1.35 eV. Within 1.5 eV of the Fermi level it is lowest (0.66) at −0.05 eV.", "The remaining notes are on the crystal's structure and ground state.", "In its magnetic order, a distortion shifts atoms by up to 0.01 Å, which is averaged out in the structure that is given."]}, "run_times": {"this_property": ["Our DFT code, r²SCAN single point with density of states (18 atoms, 150 k-points, 1,026-point k-mesh for the density of states, spin-polarised): 3.1 min on 16 vCPUs (AMD EPYC)."]}}